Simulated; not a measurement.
{"formula": "AgCuGa2Se4", "space_group": "I-4", "property": "band gap's change with temperature", "method": {"name": "the non-adiabatic theory of Allen, Heine and Cardona, with r²SCAN's electrons and harmonic phonons from displaced atoms in a supercell, and a learned potential's thermal expansion", "program": "VASP 6.6.1, with our DFT code for the Born charges, the electronic permittivity and the expansion's effect on the gap; UPET 0.3.1 for the learned potentials; phonopy 4.13.0 to test the phonons; and our own scripts for the force constants, the longest polar waves, Fröhlich's estimate and the expansion", "known_error": "In our tests on tetrahedral group IV, III–V and II–VI semiconductors, 12 slopes near 300 K were typically 12% off measurement, mostly too gentle, and 15 zero-point shifts 40% off (most against the values in Miglio et al., arXiv:2011.12765), mostly too large in size, but other crystals may err far more: in LiH the method missed nearly all of the gap's measured fall from 0 to 300 K."}, "notes": ["Each shift, and each change of the cell, is from the static crystal, whose atoms are at rest. A band edge's shift is positive upward in energy. The edges' wave vectors are the ground state's, and a real or warm crystal may order its valleys otherwise. Excitons, spin–orbit coupling and the phonons' anharmonicity are left out.", "The thermal expansion is by the quasi-harmonic approximation to first order, in the learned potential PET-OMAD, on a structure that the potential relaxed and DFT didn't. Its strains are put on the cell that is given, and DFT gives their effect on the gap.", "Such potentials' expansions are typically 10 to 20% off measurement, and sometimes far more, and they often err on which axis expands more.", "The phonons were calculated in one supercell, of 64 atoms and with one wave vector for its electrons, and interpolated to a mesh of 16×16×16, with a correction for longer polar waves.", "The interpolation has the atoms' dipoles but not their quadrupoles, which overstates the piezoelectric coupling to sound, and can steepen the gap's fall by a few hundredths of a meV/K.", "Fröhlich's binding, αħω, is what the field of the polar phonons alone would give a carrier at its band edge, and is only for comparison. Its mass is the square of the mean of √m over directions and over the edge's bands, a polar phonon's energy from the edge.", "The gap at 300 K is the ground state's gap plus the shift, so it has that gap's error.", "The remaining notes are on the crystal's structure and ground state.", "r²SCAN puts Cu's and Ag's filled d levels too high, so such a compound's gap is typically 0.6 to 1.1 eV too narrow, and can close."], "structure": {"cell": {"a": 5.785, "c": 11.144}, "sites": [["Ag", "2a", 0, 0, 0], ["Cu", "2c", 0, 0.5, 0.25], ["Ga", "2b", 0, 0, 0.5], ["Ga", "2d", 0, 0.5, 0.75], ["Se", "8g", 0.2352, 0.2361, 0.3682]], "relaxed_in": "r²SCAN", "starting_structure": "a calculated one from the Materials Project"}, "values": {"slope_at_300_K_meV_per_K": -0.1, "zero_point_shift_meV": -44, "shift_at_300_K_meV": -52, "change_from_0_to_300_K_meV": -8, "band_gap_at_300_K_in_r²SCAN_eV": 0.52, "by_vibrations_at_a_fixed_lattice": {"slope_at_300_K_meV_per_K": -0.03, "zero_point_shift_meV": -27, "shift_at_300_K_meV": -24}, "by_thermal_expansion": {"slope_at_300_K_meV_per_K": -0.07, "zero_point_shift_meV": -17, "shift_at_300_K_meV": -28}, "valence_edge_at_a_fixed_lattice": {"at": "Γ", "slope_at_300_K_meV_per_K": -0.04, "zero_point_shift_meV": 12, "shift_at_300_K_meV": -3}, "conduction_edge_at_a_fixed_lattice": {"at": "Γ", "slope_at_300_K_meV_per_K": -0.07, "zero_point_shift_meV": -15, "shift_at_300_K_meV": -28}, "frohlich_coupling": {"hole": 0.38, "electron": 0.16}, "frohlich_binding_meV": {"hole": 11, "electron": 5}, "frohlich_mass_m_e": {"hole": 0.47, "electron": 0.082}, "mean_electronic_permittivity": 8.9, "mean_static_permittivity": 11.5, "mean_polar_phonon_meV": 28, "mean_phonon_meV": 18, "rms_displacement_along_one_axis_pm": {"Cu": {"0 K": 5.6, "300 K": 14.1}, "Ga": {"0 K": 4.4, "300 K": 10.4}, "Se": {"0 K": 4.3, "300 K": 10.5}, "Ag": {"0 K": 5.2, "300 K": 15.6}}, "volume_change_in_a_learned_potential_percent": {"0 K": 0.43, "300 K": 0.7}, "axes_change_at_300_K_in_a_learned_potential_percent": {"a": 0.35, "c": -0.01}}, "ground_state": {"method": "r²SCAN", "program": "our DFT code", "energy_above_hull_meV_per_atom": 11, "band_gap_eV": 0.58, "magnetic_order": "none"}, "notes_on_the_results": {"notes": ["A second learned potential, PET-MAD, gives its own expansion, likewise of a structure that it relaxed, which moves the gap by −17 meV at 0 K and −36 meV at 300 K, with a slope of −0.102 meV/K.", "Halving that mesh moves the shifts at 0 and 300 K by 7 and 3 meV, and the slope by 0.02 meV/K.", "In VASP's runs for the vibrations, the gap between the wave vectors of the ground state's edges is 0.56 eV before any shift.", "The real gap of some compounds of Cu or Ag widens with warming. If this is such a crystal, even the slope's sign may be wrong. After our tests, and with our DFT code, this method gave PbTe +0.03 meV/K in all and −0.08 at a fixed lattice, against a measured +0.3 to +0.5 (quoted in arXiv:1809.02643)."]}, "run_times": {"this_property": ["Our DFT code, r²SCAN single point, 8 runs (8 atoms, 200 k-points): 12 to 23 s each on 4 vCPUs, summing to 2.3 min.", "Our DFT code, r²SCAN DFPT permittivity and Born charges with their ground state (8 atoms, 200 k-points, further k-points of its own for the field's response): 6.6 min on 4 vCPUs (Intel Xeon 6975P-C).", "The learned potential PET-OMAD, relaxation, and quasi-harmonic phonons in supercells (8-atom unit cell): 96 s on 4 vCPUs (Intel Xeon).", "Our DFT code, r²SCAN single point with band energies, 7 runs (8 atoms, 128 k-points, bands at 44 k-points): 16 to 18 s each on 4 vCPUs (AMD EPYC), summing to 2.0 min.", "The learned potential PET-MAD, relaxation, and quasi-harmonic phonons in supercells (8-atom unit cell): 2.6 min on 4 vCPUs (Intel Xeon)."]}}